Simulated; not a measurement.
{"formula": "CrC6O6", "space_group": "Pnma", "property": "relaxed structure and ground state", "method": {"name": "r²SCAN", "program": "VASP 6.6.1", "in_general": "The crystal is relaxed with density functional theory in VASP, a plane-wave PAW code, using r²SCAN, a meta-GGA functional, with spin. DFT starts from a learned potential's guess (PET-MAD or PET-OMat) where that lies near the starting structure, and from the starting structure too where the guess goes far. A few collinear magnetic orders are tried wherever a moment survives, and the relaxation keeps the starting symmetry unless such an order lowers it. All this is at 0 K, for perfectly ordered crystals, without zero-point energy, spin–orbit coupling, a Hubbard U or long-range dispersion forces. VASP gives the energies, forces and stresses, and our own optimiser moves the atoms and the cell, with the stress corrected for the finite cutoff."}, "values": {"volume_Å3_per_atom": 15.55, "density_g_per_cm3": 1.81, "formation_energy_eV_per_atom": -0.761, "cohesive_energy_eV_per_atom": 5.84, "band_gap_eV": 3.88, "least_direct_gap_eV": 3.88, "magnetic_order": "none"}, "structure": {"cell": {"a": 11.64, "b": 11.045, "c": 6.29}, "sites": [["Cr", "4c", 0.1291, 0.25, 0.0562], ["C", "4c", 0.0423, 0.25, 0.8015], ["C", "4c", 0.2174, 0.25, 0.3087], ["C", "8d", 0.0312, 0.1296, 0.1706], ["C", "8d", 0.2247, 0.1273, 0.9407], ["O", "4c", 0.271, 0.25, 0.4614], ["O", "4c", 0.4907, 0.25, 0.8534], ["O", "8d", 0.0291, 0.5575, 0.7617], ["O", "8d", 0.2191, 0.5524, 0.3706]], "relaxed_in": "r²SCAN", "starting_structure": "a calculated one from the Materials Project", "before_relaxation": {"space_group": "Pnma", "cell": {"a": 11.506, "b": 10.864, "c": 6.204}, "sites": [["Cr", "4c", 0.1278, 0.25, 0.0609], ["C", "4c", 0.0393, 0.25, 0.804], ["C", "4c", 0.2177, 0.25, 0.3158], ["C", "8d", 0.0295, 0.1273, 0.1773], ["C", "8d", 0.224, 0.1256, 0.9426], ["O", "4c", 0.2726, 0.25, 0.4712], ["O", "4c", 0.4864, 0.25, 0.8535], ["O", "8d", 0.0311, 0.5528, 0.7538], ["O", "8d", 0.2192, 0.5491, 0.3697]]}}, "notes_on_the_results": {"notes": ["Relaxed CrC₆O₆: space group Pnma, 52 atoms in the primitive cell, 15.55 Å³ per atom, 1.81 g/cm³", "Neighbours: Cr has 6 C (4 at 1.89 and 2 at 1.90 Å) [CrC₆ octahedron]. C1, C2, C3 and C4 have 1 O at 1.14 to 1.15 Å and 1 Cr at 1.89 to 1.90 Å (O–C–Cr 179 to 180°). O1, O2, O3 and O4 have 1 C at 1.14 to 1.15 Å.", "The strongest bonds, judged by their lengths, form separate CrC₆O₆ groups, and the shortest contact between those is C–O at 3.23 Å.", "DFT ends in this structure both from the starting structure and from a learned potential's guess.", "Formation energy: −0.761 eV per atom, from antiferromagnetic bcc Cr (space group Im-3m), graphite (space group P6_3/mmc) and O₂ molecules.", "Cohesive energy: 5.84 eV per atom, from free atoms. The elements' own are Cr 3.47, C 7.61, O 2.81.", "Magnetism: no moments survive from a start with parallel spins.", "Band gap (r²SCAN): 3.88 eV, direct, at Γ."]}, "run_times": {"this_calculation": ["The learned potential PET-OMat, first guess at the structure, which DFT may not use (52 atoms): 15 s on 4 vCPUs (AMD EPYC).", "VASP, r²SCAN single point, 2 runs (52 atoms, spin-polarised, light settings): 16 min (12 k-points) and 24 min (8 k-points) on 16 vCPUs.", "The learned potential PET-OMat, finite-difference Hessian to precondition DFT's relaxation, 4 runs (52 atoms): 14 to 18 s each on 4 vCPUs, summing to 65 s.", "VASP, r²SCAN relaxation, 4 runs (52 atoms): from 29 min (24 k-points, 4 steps) to 2.1 h (8 k-points, 12 steps) on 16 vCPUs, summing to 4.1 h.", "VASP, r²SCAN single point with band energies (52 atoms, 12 k-points, bands at 58 k-points): 48 min on 16 vCPUs (AMD EPYC).", "Together these used 89 vCPU-hours."]}}